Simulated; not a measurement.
{"formula": "In2GeSe", "space_group": "I-42d", "property": "second-order optical susceptibility", "method": {"name": "r²SCAN perturbation theory to third order, for the electrons at low frequency with the ions held, on the structure from r²SCAN+rVV10", "program": "The DFT code, with our own scripts for the figures over directions", "known_error": "The error of these figures isn't known, since our tests against measurement counted no such run."}, "notes": ["The response has local fields but no excitons, and keeps r²SCAN's own gap, which is about 0.2 eV on its k-mesh, though a mesh can miss the band edges.", "A direction in square brackets is a lattice vector's."], "caution": "Some of these results are doubtful; see the notes after them.", "values": {"powder_d_pm_per_V": null, "largest_d_with_pump_and_harmonic_polarised_alike_pm_per_V": null}, "structure": {"cell": {"a": 6.122, "c": 12.458}, "sites": [["In", "8d", 0.2283, 0.25, 0.125], ["Ge", "4a", 0, 0, 0], ["Se", "4b", 0, 0, 0.5]], "relaxed_in": "r²SCAN+rVV10", "starting_structure": "a calculated one from the Alexandria database"}, "ground_state": {"method": "r²SCAN+rVV10", "program": "dft", "energy_above_hull_meV_per_atom": 15, "magnetic_order": "none"}, "notes_on_the_results": {"notes": ["This run failed a check, so its figures are only in these notes, as calculated, and aren't given as values. In r²SCAN+rVV10 the gap is only 0.22 eV, under our limit of 0.3 eV, below which a response of third order may be far off. In r²SCAN+rVV10 the least direct gap is only 0.22 eV, under our limit of 0.7 eV, below which a response of third order depends strongly on the gap, and may not be converged.", "d = χ⁽²⁾/2 in pm/V, with x, y and z along a, b and c: d₁₄ = −372, and symmetry gives the rest.", "Kurtz and Perry's root mean square over orientations, as for a powder, is 314 pm/V. With the pump and its harmonic polarised alike, d reaches 430 pm/V, along [221].", "The electrons' refractive index at low frequency is 3.633 for light polarised across c and 3.767 along it. Miller's ratio, the powder's d over the cube of the mean susceptibility of 12.5, is 0.160 pm/V. The run bounds its own numerical error at 1.04 pm/V in an entry of d.", "The remaining notes are on the crystal's structure and ground state.", "In r²SCAN+rVV10, a gap as narrow as this crystal's is often half the real one, or less."]}, "run_times": {"this_property": ["r²SCAN DFPT Raman tensors and χ⁽²⁾ with their ground state (8 atoms, 4×4×4 k-mesh, 7×7×7 k-mesh for the density and further k-points of its own for the field's response): 11 min on 16 vCPUs (AMD EPYC)."]}}